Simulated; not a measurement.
{"property": "adsorption energy", "adsorbate": "SiH3(NSi2H6)", "adsorbate_name": "trisilylamine", "adsorbate_formula": "H9NSi3", "surface": "bare rutile SnO₂(110)", "series": ["Adsorption of the monoaminosilanes on bare rutile SnO₂(110), changing the amino group", "Adsorption of SiH3(NSi2H6) on bare oxides, changing the oxide", "Adsorption of SiH3(NSi2H6) on rutile SnO₂(110), changing how the surface is ended"], "definition": "The energy of the slab with one adsorbate, less those of the relaxed clean slab and the free adsorbate, so that a negative one means binding. It has no zero-point, thermal or spin–orbit term.", "method": "Plane-wave PAW DFT, with a dipole correction and Gaussian smearing of 0.01 eV, extrapolated to none. r²SCAN+rVV10 relaxed the slabs at a cutoff of 570 eV with the Γ point. rev-vdW-DF2, RPBE-D3, HSE06-D3 and ωB97M-V are self-consistent single points on those structures, at 510 eV (570 for ωB97M-V). D3 is the dftd3 library's, with zero damping for RPBE and Becke–Johnson damping for HSE06. The free adsorbate is in a box, at Γ, relaxed from a conformer that the learned potential OrbMol chose. The DFT code's cutoffs are the middle of a smooth edge, and its single points have its search for lower electronic states. The slab's runs have no spin, and that with the adsorbate was tested for a magnetic state.", "slab": "The slab was cut from the bulk crystal, with 4 trilayers, of which the lowest 2 are held. Its back is bare and relaxed. Its cell has 96 O and 48 Sn, and one adsorbate on one side, which is 0.78 per nm².", "search": "The learned potential PET-MAD with D3 and another learned potential proposed poses from 240 starts and 48 further moves. DFT took a few steps in 13 trials, and went on to relax 3. The search was for the whole molecule, and didn't look for its reactions, whose products may lie much lower. Starts were put in contact, so a barrier may lie between the gas and a structure here.", "known_errors": "Against 25 measured energies of small molecules on bare MgO, TiO₂ and ZnO, r²SCAN+rVV10 passed our check. It missed them by 0.12 eV on average (20% of their mean), always binding too strongly, and changes between like cases by 0.08 eV (23%). The other methods' errors in the energies were 9% in rev-vdW-DF2, 17% in RPBE-D3, 24% in HSE06-D3 and 19% in ωB97M-V. None of those adsorbates had Si, so this case counts as unchecked. In 76 adsorptions of molecules on silicon and, less often, its oxide and nitride, mostly weak ones, the mean differences from our values corrected to CCSD(T) were 8% (0.05 eV) for r²SCAN+rVV10, 10% for rev-vdW-DF2, 12% for ωB97M-V, 15% for RPBE-D3 and 17% for HSE06-D3. In 70 random cases, two searches that were at least as thorough as this one differed by over 0.05 eV in five (by up to 1.2 eV, or about 50%), and in a sixth only one of them found a minimum with the molecule whole. So a lower structure is missed in a few per cent or more. In 25 cases, 1.3 to 2 times the area moved the energy by 0.02 eV on average (1%), and 0.19 at most. In 27 cases on nine crystalline faces, a slab half as thick again moved it by 0.01 eV on average (1%) and 0.08 at most, but on rutile TiO₂(110) the thickness moved it by up to 0.3 eV (12%).", "notes": ["Binding on this face changes with the number of layers. On the bare slab, split water is bound about 0.1 eV (6%) more weakly than with five or six."], "doubts": ["Some of these results are doubtful; see the notes after them."], "adsorption_energy_eV": {"r²SCAN+rVV10": -1.77, "rev-vdW-DF2": -1.34, "RPBE-D3": -0.94, "HSE06-D3": -1.97, "ωB97M-V": -1.86}, "agreement": "The 5 functionals agree on the sign. They span 1.03 eV, or 58% of r²SCAN+rVV10's value.", "lower_product_from_another_start": {"about": "So in r²SCAN+rVV10 the whole adsorbate is at best metastable. The barrier to this wasn't calculated and may be high, and other products may lie lower.", "mesh": "This state may have a partly filled band, so it and the clean slab also had single points with a Γ-centred 3×3 mesh. Those raise its energy in r²SCAN+rVV10 by 0.89 eV (19% of the first value), and give the values here. A rise from filling a band belongs to this coverage, and would be smaller for a more dilute adsorbate.", "binding": "It is split into H8NSi3 (bonded to the surface's O) and H (bonded to the surface's O). Within the adsorbate 1 Si–H bond opened.", "energy_from_the_same_zero_eV": {"r²SCAN+rVV10": -3.75, "rev-vdW-DF2": -3.97, "RPBE-D3": -3.55, "HSE06-D3": null, "ωB97M-V": null}, "why_null": {"HSE06-D3": "It was run only on the first mesh, which is too coarse for this state.", "ωB97M-V": "This state may have a partly filled band, which a hybrid with full exchange at long range doesn't suit."}, "the_same_on_the_first_mesh_which_is_too_coarse_eV": {"r²SCAN+rVV10": -4.64, "rev-vdW-DF2": -4.85, "RPBE-D3": -4.44, "HSE06-D3": -4.71, "ωB97M-V": null}}, "log10_of_the_desorption_rate_per_s": {"about": "Only an estimate, which takes the binding energy for the barrier. Its prefactor of 1e16 per second is assumed, and could be off by two or three powers of ten. Each 0.1 eV of error in the energy is about another, and r²SCAN+rVV10 mostly binds too strongly, so the true rate is probably higher, and may lie outside the range. A reaction may come first.", "150 °C": {"r²SCAN+rVV10": -5, "range_over_the_functionals": [-7, 5]}, "300 °C": {"r²SCAN+rVV10": 0, "range_over_the_functionals": [-1, 8]}}, "in_r²SCAN+rVV10": {"geometry": {"about": "A bond here is a distance within 0.4 Å of the sum of two covalent radii, or 0.3 Å with H.", "binding": "1 of its Si is bonded to 1 O of the surface; its N is bonded to 1 Sn of the surface.", "bonds_to_the_surface": {"adsorbate Si (which had bonds to 3 H and 1 N) to surface O (which had bonds to 2 Sn)": {"ang": [1.74], "bond_index_ICOBI": [0.61]}, "adsorbate N (which had bonds to 3 Si) to surface Sn (which had bonds to 5 O)": {"ang": [2.27], "bond_index_ICOBI": [0.45]}}, "height_of_its_lowest_N_over_the_outermost_O_ang": 0.85, "its_most_changed_bonds_free_and_adsorbed_ang": {"Si–N": [[1.733, 1.945], [1.733, 1.791], [1.733, 1.791]], "Si–H": [[1.484, 1.528], [1.485, 1.528], [1.484, 1.512], [1.484, 1.512]]}, "angles_free_and_adsorbed_deg": {"at its bonded N": [[120.0, 120.0, 120.0], [104.3, 104.3, 115.7]]}, "largest_move_in_the_slab_but_for_H_ang": {"O": 0.18}, "shortest_distance_to_its_periodic_images_ang": 7.1}, "parts_of_the_energy_eV": {"straining_the_slab": 0.75, "straining_the_adsorbate": 2.61, "joining_the_two_in_those_shapes": -5.13}, "rVV10's_term_within_the_whole_eV": -0.66, "bader_charges_e": {"net_on_the_adsorbate's_atoms": 0.35, "at_its_closest_bonds_before_and_after": {"adsorbate Si (which had bonds to 3 H and 1 N)": [2.91, 2.98], "surface O (which had bonds to 2 Sn)": [-1.22, -1.45], "adsorbate N (which had bonds to 3 Si)": [-2.41, -2.25], "surface Sn (which had bonds to 5 O)": [2.53, 2.55]}}, "dipole_of_the_free_adsorbate_debye": 0.01, "shift_of_the_vacuum_level_on_adsorption_eV": -0.57, "other_relaxed_structures_on_the_first_mesh": [{"binding": "Its H is near enough to the surface's Sn for a long or partial bond.", "closest_bonds": ["adsorbate H (which had bonds to 1 Si) to surface Sn (which had bonds to 5 O), 2.05 Å"], "energy_from_the_same_zero_eV": -1.44}], "structure": {"about": "In Å, from the slab's nearest atom, with z along the outward normal.", "cell_ang": [[11.709, 0.0, 0.0], [4.018, 10.997, 0.0], [0.0, 0.0, 34.0]], "adsorbate": ["Si 0.86 -3.88 1.55", "H -0.36 -4.23 0.73", "H 0.37 -3.49 2.89", "H 1.73 -5.06 1.61", "Si 3.35 -2.14 1.55", "N 1.74 -2.49 0.84", "Si 0.66 -0.94 1.31", "H 4.16 -3.36 1.61", "H 4.10 -1.11 0.73", "H 3.15 -1.54 2.89", "H 0.49 -0.70 2.78", "H 1.94 -0.11 1.21", "H -0.56 -1.86 1.21"], "nearest_atoms_of_the_slab": ["O 0.00 0.00 0.00", "Sn 1.85 -2.65 -1.42", "Sn 4.47 -0.81 -1.54", "Sn -0.77 -4.48 -1.54", "O 2.55 1.95 -0.03", "O -2.71 -1.73 -0.03", "O 3.76 -5.38 -0.02", "O 3.90 -2.76 -1.36", "O 1.25 -4.61 -1.36", "O 6.38 -3.58 0.01", "O 1.18 -7.22 0.01", "O 2.45 -0.66 -1.45", "O -0.21 -2.52 -1.45", "Sn 1.30 1.05 -1.26", "Sn -1.43 -0.86 -1.26", "O 6.51 -0.93 -1.27", "O -1.36 -6.43 -1.27", "Sn 2.47 -6.32 -1.20", "Sn 5.09 -4.49 -1.20", "O 5.08 1.13 -1.28", "O -2.80 -4.39 -1.28"]}}, "orbital_levels_from_the_vacuum_eV": {"about": "A thin slab's edges differ from a thick crystal's, and may be those of either face. An empty level within 1.2 eV of the vacuum is left out.", "r²SCAN+rVV10": {"clean_slab_over_the_whole_zone": {"highest_filled": -7.83, "lowest_empty": -6.4}, "free_adsorbate": {"highest_filled": -6.68}, "with_the_adsorbate_on_the_mesh": {"highest_filled": -6.33, "lowest_empty": -5.78, "shares_of_those_on_the_adsorbate": [0.79, 0.04]}}, "HSE06": {"clean_slab_over_the_whole_zone": {"highest_filled": -8.64, "lowest_empty": -6.22}, "free_adsorbate": {"highest_filled": -7.3}, "with_the_adsorbate_on_the_mesh": {"highest_filled": -6.73, "lowest_empty": -5.7, "shares_of_those_on_the_adsorbate": [0.83, 0.02]}}}, "notes_on_the_results": {"doubts": ["In the product from another start the highest filled level lies on the slab, and in HSE06 is 1.9 eV above that of the clean one, when both are counted from the vacuum on the slab's far side. That is close to the clean one's gap on the relaxations' mesh (2.4 eV), given that a transfer of charge also shifts the bands. So electrons have probably gone into the slab's conduction band. That energy may then depend more than usual on the coverage and the functional, and a self-trapped state, which could be lower, wasn't searched for."]}, "runs_below": "They are those on the slab with its adsorbate, and any that ran out of memory. The references' had like inputs, and are left out with their warnings. The first steps were stopped after six on purpose, which the DFT code can call a failure.", "run_times": ["relaxations with a learned potential, and not DFT (157 atoms): 50 s on one shared H100.", "search for poses with the learned potential PET-MAD-S 1.6.0 and D3 (157 atoms): 1,548 s on 16 vCPUs (Intel Xeon).", "r²SCAN+rVV10 first steps from several poses in the DFT code, 4 runs (157 atoms): 227 to 480 s each on 8 vCPUs (AMD EPYC, Intel Xeon).", "r²SCAN+rVV10 relaxation (157 atoms): 149 s on 8 vCPUs (AMD EPYC).", "run in the DFT code that needed more memory, 5 runs: 169 to 1,961 s each on 8 vCPUs (AMD EPYC, Intel Xeon).", "r²SCAN+rVV10 single point, 4 runs (157 atoms): 84 to 330 s each on 16 vCPUs (AMD EPYC, Intel Xeon).", "rev-vdW-DF2 and RPBE single points, 2 runs (157 atoms): 55 to 59 s each on 8 vCPUs (AMD EPYC).", "HSE06 single point, 2 runs (157 atoms): 591 to 1,016 s each on 8 vCPUs (AMD EPYC, Intel Xeon).", "ωB97M-V single point, 2 runs (157 atoms): 2,536 to 4,205 s each on 16 vCPUs (Intel Xeon).", "rev-vdW-DF2 single point (157 atoms): 121 s on 16 vCPUs (Intel Xeon).", "RPBE single point (157 atoms): 264 s on 16 vCPUs (Intel Xeon)."]}